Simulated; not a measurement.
{"formula": "Tl2PbUSe4", "space_group": "P2/m", "property": "relaxed structure and formation energy", "method": {"name": "r²SCAN+rVV10", "program": "dft", "known_error": "On compounds of Pa to Cm in our tests, with or without rVV10, it missed over 50 measured formation enthalpies by 0.07 to 0.08 eV per atom and 147 volumes by 2.2% on average. Its competing phases and elements may have used any of our builds. Put on one zero, their energies agreed within 0.13 meV per atom in nine of ten, but about one magnetic run in fifty ended in another state."}, "notes": ["A learned potential took the relaxation's first steps, and DFT finished it. No distortion of lower symmetry was looked for, except any that an order of spins or orbitals brings, so the crystal may be unstable against one.", "The hull is built from a list of measured and predicted phases of these elements, in the same method. Most of those were relaxed by a learned potential and then loosely by DFT, which in a few left the potential's cell as it was.", "In our tests the cohesive energies of Th to Cm missed by up to 1 eV per atom.", "Without spin–orbit coupling, which lowers free atoms of Tl, Pb, Bi and Po, the cohesive energy is too high.", "A label such as Tl1 counts that element's sites, in the structure's order.", "The formation energy is relative to hcp Tl, fcc Pb, α-U and trigonal Se.", "Our list of phases has no other structure of this formula, so none was compared.", "A partly filled 5f shell has several states in r²SCAN, and a calculation can end in one that is up to 0.1 eV per atom above the lowest, with another gap and another ranking of the magnetic orders.", "The moments on uranium are the spins alone, without the orbital moment, which opposes the spin and is usually as large or larger. The real moments on uranium, and their order, may be quite different, or they may vanish.", "Uranium has no stable isotope, so this crystal is radioactive.", "r²SCAN+rVV10 can choose the wrong magnetic order, or give one to a crystal that really has none."], "caution": "Some of these results are doubtful; see the notes after them.", "values": {"formation_energy_eV_per_atom": -0.942, "energy_above_hull_meV_per_atom": 0, "cohesive_energy_eV_per_atom": 4.02, "band_gap_eV": 0.52, "gap_is_direct": false, "least_direct_gap_eV": 0.58, "density_g_per_cm3": 8.06, "volume_Å3_per_atom": 30.13, "magnetic_order": "ferromagnetic", "kind_of_order_is_decided_in_this_method": false, "net_moment_μB_per_formula_unit": 2.0, "dimensions_of_bonding": 3, "is_polar": false, "nearest_neighbours_Å": {"U–Se": 2.8, "Pb–Se": 3.04, "Tl–Se": 3.2}, "neighbours": {"Tl1": "6 Se (4 at 3.36 and 2 at 3.42 Å) [TlSe₆ octahedron, angles 79 to 101°]", "Tl2": "6 Se (2 at 3.20 and 4 at 3.23 Å) [TlSe₆ octahedron, angles 78 to 102°]", "Pb": "6 Se (2 at 3.04 and 4 at 3.05 Å) [PbSe₆ octahedron, angles 83 to 97°]", "U": "6 Se (2 at 2.80 and 4 at 2.90 Å) [USe₆ octahedron, angles 84 to 96°]", "Se1": "1 U at 2.80 Å, 2 Pb at 3.05 Å and 3 Tl (2 at 3.23 and 1 at 3.42 Å)", "Se2": "2 U at 2.90 Å, 1 Pb at 3.04 Å and 3 Tl (1 at 3.20 and 2 at 3.36 Å)"}, "lowest_mixture_of_other_formulas": [{"formula": "Tl2USe3", "space_group": "Fddd", "share_of_atoms": 0.75, "formation_energy_eV_per_atom": -1.031, "structure_is_from": "Alexandria"}, {"formula": "PbSe", "space_group": "Fm-3m", "share_of_atoms": 0.25, "formation_energy_eV_per_atom": -0.669, "structure_is_from": "the Materials Project"}], "energy_above_that_mixture_meV_per_atom": -1}, "structure": {"cell": {"a": 7.447, "b": 4.288, "c": 7.924, "beta": 107.75}, "sites": [["Tl", "1a", 0, 0, 0], ["Tl", "1e", 0.5, 0.5, 0], ["Pb", "1f", 0, 0.5, 0.5], ["U", "1g", 0.5, 0, 0.5], ["Se", "2m", 0.2628, 0, 0.714], ["Se", "2n", 0.28, 0.5, 0.29]], "relaxed_in": "r²SCAN+rVV10", "before_relaxation": {"source": "a calculated one from the Alexandria database", "space_group": "P2/m", "cell": {"a": 7.55, "b": 4.295, "c": 8.021, "beta": 107.57}, "sites": [["Tl", "1a", 0, 0, 0], ["Tl", "1e", 0.5, 0.5, 0], ["Pb", "1f", 0, 0.5, 0.5], ["U", "1g", 0.5, 0, 0.5], ["Se", "2m", 0.2641, 0, 0.712], ["Se", "2n", 0.2841, 0.5, 0.2942]]}}, "notes_on_the_results": {"notes": ["Through its 6 Se, Tl1 shares edges with 6 Tl, 4 Pb and 2 U, and corners with 6 U. Through its 6 Se, Tl2 shares edges with 6 Tl, 2 Pb and 4 U, and corners with 6 Pb. Through its 6 Se, Pb shares edges with 6 Tl, 2 Pb and 4 U, and corners with 6 Tl. Through its 6 Se, U shares edges with 6 Tl, 4 Pb and 2 U, and corners with 6 Tl.", "The magnetic order is undecided, since the states that were compared may fill their orbitals differently.", "The band gap is indirect, from the zone-boundary point k = (0, 0, 0.5) to the zone-boundary point k = (0, 0.5, 0). Both edges of the gap belong to the majority spin. The least direct gap within one spin lies at the zone-boundary point k = (0, 0.5, 0). r²SCAN puts the filled 5f levels of uranium too high and the empty ones too low, so the real gap may be much wider than r²SCAN's. The calculation leaves out spin–orbit coupling, which may narrow or close its gap. In our tests on 186 insulators with lead, it took 0.3 eV off the gap in the median, and up to 1.4. Here k is in the reciprocal axes of the conventional cell.", "Its bands and formation energy have no values with spin–orbit coupling, since the further runs for that didn't find the crystal's gap again, even without the coupling. Those runs have no gap, with the coupling or without it."]}, "run_times": {"relaxation_and_ground_state": ["The learned potential PET-OMat, first guess at the structure, which DFT may not use (8 atoms): 9 s on 4 vCPUs (AMD EPYC).", "r²SCAN+rVV10 single point, 7 runs (8 atoms): from 10 s (54 k-points, light settings) to 23 s (72 k-points, spin-polarised, light settings) on 4 vCPUs (Intel Xeon), summing to 2.1 min.", "r²SCAN+rVV10 single point, 8 runs (spin-polarised): from 6 s (16 atoms, 3×3×3 k-mesh, light settings) to 33 s (8 atoms, 192 k-points) on 16 vCPUs, summing to 94 s.", "r²SCAN+rVV10 relaxation, 5 runs (spin-polarised): from 51 s (8 atoms, 168 k-points, 2 steps) to 4.3 min (8 atoms, 168 k-points, 7 steps) on 16 vCPUs, summing to 14 min.", "r²SCAN+rVV10 relaxation (16 atoms, 96 k-points, spin-polarised, 2 steps): 3.3 min on 32 vCPUs (Intel Xeon).", "r²SCAN+rVV10 single point (16 atoms, 96 k-points, spin-polarised): 5.3 min on 16 vCPUs (Intel Xeon).", "r²SCAN+rVV10 single point with band energies, 2 runs (8 atoms, 168 k-points, spin-polarised): 12 s (bands at 146 k-points) and 17 s (bands at 25 k-points) on 16 vCPUs.", "r²SCAN+rVV10 single point with band energies (8 atoms, 54 k-points, bands at 16 k-points, spin-polarised): 52 s on 4 vCPUs (Intel Xeon).", "r²SCAN+rVV10+SOC single point with band energies (8 atoms, 54 k-points, bands at 16 k-points): 15 s on 16 vCPUs (AMD EPYC).", "Together these used 7.9 vCPU-hours."]}}